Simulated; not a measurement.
{"formula": "Nb12Al3Sb", "space_group": "Pmmm", "property": "Bader charges", "method": {"name": "r²SCAN, with Bader's analysis of the density", "program": "our DFT code", "known_error": "In our tests on over 100 crystals, our DFT code's and VASP's mean charges of an element differed by 0.01 e in the median, and by about 0.3 e at most, in perchlorates, where our DFT code's match a calculation with all the electrons."}, "notes": ["Sites are numbered by element in the order of the structure's list, and are given only where an element's atoms differ by 0.05 e or more.", "A Bader charge is not an oxidation state: in a salt it's usually smaller, and in an alloy it also counts how the atoms share the space.", "Our own script averages the atoms' charges, and gives any maximum of the density on a bond between two like atoms of a non-metal or metalloid to those atoms.", "Electrons between the atoms, as in an electride, count as an atom's unless the density has a maximum there.", "The values leave out spin–orbit coupling."], "values": {"mean_charges_e": {"Nb": 0.14, "Al": -0.15, "Sb": -1.22}, "charges_of_unlike_sites_e": {"Nb1": 0.09, "Nb2": 0.19, "Nb3": 0.05, "Nb4": 0.22, "Nb5": 0.14, "Al1": -0.2, "Al2": -0.13}, "mean_basin_volumes_Å3": {"Nb": 17.8, "Al": 15.1, "Sb": 23.6}}, "structure": {"cell": {"a": 5.225, "b": 5.22, "c": 10.382}, "sites": [["Nb", "2i", 0.2602, 0, 0], ["Nb", "2j", 0.2407, 0, 0.5], ["Nb", "2r", 0, 0.5, 0.1213], ["Nb", "2r", 0, 0.5, 0.3696], ["Nb", "4v", 0.5, 0.2428, 0.2435], ["Al", "1f", 0.5, 0.5, 0], ["Al", "2q", 0, 0, 0.2511], ["Sb", "1h", 0.5, 0.5, 0.5]], "relaxed_in": "r²SCAN", "starting_structure": "a calculated one from the Alexandria database"}, "ground_state": {"method": "r²SCAN", "program": "our DFT code", "energy_above_hull_meV_per_atom": 32, "magnetic_order": "none"}, "run_times": {"this_property": ["Our DFT code, r²SCAN single point with Bader charges (16 atoms, 294 k-points): 13 s on 16 vCPUs (AMD EPYC)."]}}